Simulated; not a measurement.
{"formula": "CsInGa2I8", "space_group": "R-3", "property": "orbital make-up of the electronic states", "method": {"name": "r²SCAN+rVV10, with Löwdin's projections of the states", "program": "our DFT code", "known_error": "In our tests on 61 crystals, our DFT code and VASP agreed within 0.05 eV on a centre and 1 point on a share nine times in ten, but another choice of orbitals often changes a share by 10 to 60% of itself, and typically moves a centre by 0.1 eV, or by 0.3 for an early metal's d and 0.7 for a metal's p."}, "notes": ["Our DFT code projects the states on free atoms' orbitals, made orthogonal by Löwdin's method, and our own script averages over energy, so counts and shares are approximate.", "A shell's centre is the mean energy of the middle 80% of its filled states, over all its element's atoms, and its marks are the means around their 10% and 90% points. Its count includes its share of the bonds, so a formally empty shell has one too.", "Energies are from the valence-band top, and states are counted down to −17 eV. A shell may have gaps between its marks, so its centre is a mean and needn't be a level. Weight in a distant band can pull a mark far out, and the centre too.", "The shares of the highest filled and the lowest empty state are means over any states that are degenerate with them. Those within 0.3 eV can differ, since a flatter band nearby can outweigh that state.", "The rest of the states lies in shells that aren't named, such as most elements' outer s, or in no orbital, as between the atoms. Most metals' empty p shells aren't projected on, so their neighbours' counts and shares take in part of that weight.", "The empty d shell of Cs isn't projected on, so the other atoms' shares take in part of that weight.", "These states are calculated without spin–orbit coupling, which would split Cs 5p, I 5p and In 5p.", "The remaining notes are on the crystal's structure and ground state.", "The gap of a halide in r²SCAN+rVV10 is typically 25 to 35% too narrow, by our tests."], "values": {"filled_shells": {"Cs 5p": {"electrons_per_atom": 6.0, "centre_eV": -7.89, "lower_mark_eV": -7.9, "upper_mark_eV": -7.9}, "In 5s": {"electrons_per_atom": 2.0, "centre_eV": -2.55, "lower_mark_eV": -4.4, "upper_mark_eV": -0.1}, "In 5p": {"electrons_per_atom": 1.0, "centre_eV": null, "lower_mark_eV": null, "upper_mark_eV": -1.4}, "Ga 4s": {"electrons_per_atom": 1.1, "centre_eV": -7.28, "lower_mark_eV": -12.8, "upper_mark_eV": -5.7}, "Ga 4p": {"electrons_per_atom": 1.8, "centre_eV": null, "lower_mark_eV": null, "upper_mark_eV": -2.3}, "I 5p": {"electrons_per_atom": 5.2, "centre_eV": -1.87, "lower_mark_eV": -3.9, "upper_mark_eV": -0.8}}, "shares_within_0.3_eV_of_the_valence_band_top_percent": {"I 5p": 61, "In 5s": 34, "Ga 4p": 2, "the rest": 2}, "shares_within_0.3_eV_of_the_conduction_band_bottom_percent": {"I 5p": 44, "Ga 4s": 36, "In 5p": 9, "Ga 4p": 1, "the rest": 10}, "shares_of_the_highest_filled_state_percent": {"I 5p": 64, "In 5s": 32, "Ga 4p": 1, "the rest": 3}, "shares_of_the_lowest_empty_state_percent": {"I 5p": 37, "Ga 4s": 35, "In 5p": 17, "the rest": 11}}, "structure": {"cell": {"a": 7.509, "c": 31.811}, "sites": [["Cs", "3a", 0, 0, 0], ["In", "3b", 0, 0, 0.5], ["Ga", "6c", 0, 0, 0.2562], ["I", "6c", 0, 0, 0.3363], ["I", "18f", 0.009, 0.3784, 0.5624]], "relaxed_in": "r²SCAN+rVV10", "starting_structure": "a calculated one from the Alexandria database"}, "ground_state": {"method": "r²SCAN+rVV10", "program": "our DFT code", "energy_above_hull_meV_per_atom": 14, "magnetic_order": "none"}, "notes_on_the_results": {"notes": ["Part of In 5p lies far down, among the s bands, which pull its lower mark down to −12.3 eV, and can pull its centre too, which comes out at −3.61 eV, so neither is given as a value.", "Part of Ga 4p lies far down, among the s bands, which pull its lower mark down to −12.2 eV, and can pull its centre too, which comes out at −5.47 eV, so neither is given as a value.", "The highest energy at which Cs 5p holds most of the states is −7.81 eV, and the next band begins 1.60 eV above that."]}, "run_times": {"this_property": ["Our DFT code, r²SCAN+rVV10 single point with density of states (12 atoms, 4×4×4 k-mesh, 9×9×9 k-mesh for the density of states): 59 s on 16 vCPUs (Intel Xeon)."]}}